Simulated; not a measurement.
{"subject": "A step of wet etching: the Si–N bond of SiF₂–NH in the ring SiF₂NH(SiH₂NH), attacked in water by H₃O⁺ (hydrolysis), with 3 further water molecules", "context": "The cluster is a free molecule that stands for one site of silicon nitride, with no lattice to hold it. The etchant is met in acid baths. Clusters and etchants are crossed systematically, so this needn't be a workable etch, and one step's rate isn't a film's etch rate.", "cluster_smiles": "F[Si:1]1(F)N[SiH2][NH:2]1", "etchant_smiles": "[OH3+:3]", "numbered_atoms": "1 is the centre, 2 leaves it, and 3 or an atom like it attacks. Protons on N, O, S and halogens are free to move, so the names are of the starting forms.", "total_charge": 1, "method": {"search": "A learned potential (OrbMol-v2), with a correction for the solvent that we fitted to DFT, searched at random for the complexes, intermediates and saddles, with protons passing directly or by way of the other molecules. It kept only paths on which the named etchant breaks the named bond, though a water may bind the centre too, and which leave the cluster's other bonds whole. So an attack by another of the molecules, on another bond or on a capping group may be faster. Most of that search ran on a quicker network that we taught to copy the potential, which then refined the lowest. All structures are closed shells, so no path by way of radicals, or of the solid's own electrons and holes, was searched.", "structures_and_vibrations": "B3LYP-D4 in PySCF, in a C-PCM continuum of water with SMD's radii (but at least 2 Å for metals), then converged the lowest candidates, followed each saddle downhill to both its ends by relaxations in short steps, and gave the vibrations, by differences of its forces. Its basis is def2-SVP on H to F, and def2-TZVP on heavier atoms without the main groups' f functions, with diffuse functions on N, chalcogens and halogens. Every structure, vibration and energy here is from DFT or beyond. ", "energies": "Final energies are single points by PySCF, in the def2-TZVPD basis with density fitting, in SMD's continuum of water at 25 °C, with SMD18's radii for Br and I and at least 2 Å for each metal. Elements past Kr have def2's scalar-relativistic core potentials, and there is no other relativity, no spin–orbit coupling and no counterpoise correction. The second continuum is C-PCM, with 1.2 times the van der Waals radii (1.32 Å for H, and at least 2.4 Å for metals) and no surface tensions. The values in a vacuum are on the same structures. There most ions with two or more negative charges don't bind their last electrons, which only the basis holds in. CCSD(T) is a composite estimate of its basis limit in a vacuum, with ωB97M-V's solvation energy added: Hartree–Fock in quadruple zeta, MP2's correlation extrapolated from triple and quadruple zeta (both by PySCF), and Psi4's DLPNO-CCSD(T) less its local MP2 in triple zeta, with its normal cut-offs, but for a tight one on pairs and looser ones on triples. The bases are jun-cc-pV(n+d)Z for H, B to F and Al to Cl, cc-pwCVnZ for the d block, and aug-cc-pwCVnZ less its highest diffuse shell for the heavier p block, with core potentials from Cu on. The d block's outer cores and the heavier p block's d shells are correlated, and other cores are frozen. On 14 small reactions of ours, the local approximation was 0.014 eV (0.6% of their mean size) from canonical CCSD(T) on average, and at most 0.04 eV (3%), and bound every complex a little too weakly.", "charges_and_bond_orders": "Charges, Wiberg's bond orders (both in intrinsic atomic orbitals) and frontier levels are ωB97M-V's in SMD. Atoms are numbered by their lines in that point's own structure, and angles are in degrees.", "free_energies": "A free energy adds to each method's energy the zero-point and thermal terms of a rigid rotor and harmonic oscillator, with Grimme's free-rotor entropy for soft modes, at 1 mol/L. Each state is the lowest arrangement that was found for it, with no symmetry number or entropy of conformers, so values are for one bond. Changes of conformer and of hydrogen bonds, the moves of protons away from an intermediate's centre or within the reactants' and products' complexes, and a metal's uptake of water are all taken to be fast.", "barriers_and_rates": "The barrier is the largest rise in free energy along the path, from the separate reactants, their complex, or any intermediate that is reached before that rise's top. B3LYP-D4, with estimated thermal terms, judges which minima off the path are so reached. But where such a minimum seemed deep enough to raise the barrier, and its way in lay within about 30 kJ/mol of that top, ωB97M-V at 25 °C settles it for all methods. Every method's barrier is along the path that is lowest by ωB97M-V, which needn't be its own lowest. Rates are Eyring's, with no tunnelling or recrossing. The continuum is that of pure water at 25 °C at every temperature, which is a rough stand-in for a hot or concentrated bath, and its own entropy is counted in the energy. Bringing molecules together costs a gas's entropy here, so a barrier from the separate reactants probably grows too fast with temperature, by roughly 15 kJ/mol in 100 K, and these rates give no reliable activation energy."}, "known_errors": "These calculations missed their check against measurements, in every method. On 31 measured rates of molecules in water, ωB97M-V's barriers are 13 kJ/mol (17%) off on average, which is over a hundredfold in rate. It orders 49 of 53 clearly different pairs of molecules' rates rightly, but its differences are about as far off as the measured ones are large. Against 19 etch rates of Si, Ge and their compounds, each taken as one site's barrier, it's 27 kJ/mol (30%) off, and orders only 16 of 21 clear pairs rightly, so it doesn't predict selectivities. Its 22 activation energies are 30 kJ/mol (51%) too low on average. No molecule tested an oxidation, fluoride's attack on Si, or any bond of Si or Ge but Si–O, and nothing tested HfO₂, ZrO₂, a low-k film or any III–V compound but AlN. For Si–N bonds, ωB97M-V's barriers are 38 kJ/mol (40%) too low on average against six etch rates of silicon nitride, and they wrongly make it faster than silica in dilute HF. Water's own path also runs in such a bath, so a barrier above water's doesn't mean that this etchant slows the step. In our own tests, three new searches in place of the one, with an earlier and less thorough way of following them up, moved 102 barriers by 4 kJ/mol (6%) on average, 13 of them by over 10, and by at most 26. Converging and vibrating the structures again in a triple-zeta basis on every atom moved 21 smaller cases' barriers by 1.2 kJ/mol (1.4%) on average, and by at most 4. The forces leave out the grid's response. Adding it, on a finer grid, moved 34 structures' free energies by 0.3 kJ/mol on average (0.4% of a typical barrier), and by at most 3.", "separate_reactants": {"about": "The zero of every level is the cluster alone at 1 mol/L, and the etchant together with its waters at 1 mol/L, each in the continuum.", "cluster": {"centre": "Si2", "centre's_charge": 1.96, "centre's_neighbours": [{"atoms": "Si2–N6", "group": "NH(Si), which leaves", "length_ang": 1.693, "bond_order": 0.81, "charge": -1.22, "hydrogen_bonds_accepted": 0}, {"atoms": "Si2–F1", "group": "F", "length_ang": 1.607, "bond_order": 0.64, "charge": -0.57, "hydrogen_bonds_accepted": 0, "angle_from_the_leaving_atom": 117}, {"atoms": "Si2–F3", "group": "F", "length_ang": 1.607, "bond_order": 0.64, "charge": -0.57, "hydrogen_bonds_accepted": 0, "angle_from_the_leaving_atom": 117}, {"atoms": "Si2–N4", "group": "NH(Si)", "length_ang": 1.693, "bond_order": 0.81, "charge": -1.22, "hydrogen_bonds_accepted": 0, "angle_from_the_leaving_atom": 89}], "highest_filled_eV": -9.941, "lowest_empty_eV": 0.866}, "etchant_with_its_waters": {"molecules": "H₃O⁺ + 3 H₂O", "highest_filled_eV": -12.24, "imaginary_modes_counted_as_real_per_cm": ["30i"]}}, "mechanism": "direct: no adduct of the new group was found to lie on the path", "lowest_path_found": [{"point": "the reactants' complex", "molecules": "Si₂H₄N₂F₂ + H₃O⁺ + 3 H₂O", "free_energy_at_25_C_kJ_per_mol": {"ωB97M-V": 36.4, "PBE0-D3(BJ)": 28.2, "r²SCAN-D4": 30.1, "LC-ωPBE-D3(BJ)": 34.8, "CCSD(T)": 38.8, "ωB97M-V in C-PCM": 39.9}, "energy_without_thermal_terms_by_ωB97M-V_kJ_per_mol": -28.4, "centre": "Si2", "centre's_charge": 1.97, "centre's_neighbours": [{"atoms": "Si2–N6", "group": "NH(Si), which leaves", "length_ang": 1.706, "bond_order": 0.79, "charge": -1.2, "hydrogen_bonds_accepted": 1}, {"atoms": "Si2–F1", "group": "F", "length_ang": 1.599, "bond_order": 0.65, "charge": -0.56, "hydrogen_bonds_accepted": 0, "angle_from_the_leaving_atom": 116}, {"atoms": "Si2–F3", "group": "F", "length_ang": 1.599, "bond_order": 0.66, "charge": -0.56, "hydrogen_bonds_accepted": 0, "angle_from_the_leaving_atom": 117}, {"atoms": "Si2–N4", "group": "NH(Si)", "length_ang": 1.706, "bond_order": 0.79, "charge": -1.2, "hydrogen_bonds_accepted": 1, "angle_from_the_leaving_atom": 89}]}, {"point": "held point 1", "what": "No lower saddle was found for this part, in which Si2–O10 forms, Si2–N6 breaks and H22 moves from O10 to O8. In its place this is the structure relaxed with Si2–O10 held apart, from which DFT falls to the bonded side when it's let go.", "force_left_on_that_bond_eV_per_ang": 0.02, "free_energy_at_25_C_kJ_per_mol": {"ωB97M-V": 40.3, "PBE0-D3(BJ)": 40.3, "r²SCAN-D4": 41.0, "LC-ωPBE-D3(BJ)": 43.5, "CCSD(T)": 39.0, "ωB97M-V in C-PCM": 35.4}, "energy_without_thermal_terms_by_ωB97M-V_kJ_per_mol": -18.0, "centre": "Si2", "centre's_charge": 2.0, "centre's_neighbours": [{"atoms": "Si2–N6", "group": "NH₂(Si), which leaves", "length_ang": 1.786, "bond_order": 0.62, "charge": -1.01, "hydrogen_bonds_accepted": 0}, {"atoms": "Si2–F1", "group": "F", "length_ang": 1.585, "bond_order": 0.68, "charge": -0.55, "hydrogen_bonds_accepted": 0, "angle_from_the_leaving_atom": 114}, {"atoms": "Si2–F3", "group": "F", "length_ang": 1.585, "bond_order": 0.68, "charge": -0.55, "hydrogen_bonds_accepted": 0, "angle_from_the_leaving_atom": 113}, {"atoms": "Si2–N4", "group": "NH(Si)", "length_ang": 1.68, "bond_order": 0.86, "charge": -1.19, "hydrogen_bonds_accepted": 0, "angle_from_the_leaving_atom": 89}, {"atoms": "Si2–O10", "group": "OH₂", "length_ang": 3.369, "bond_order": 0.03, "charge": -0.84, "hydrogen_bonds_accepted": 0, "angle_from_the_leaving_atom": 71}]}, {"point": "the products' complex", "molecules": "Si₂H₇N₂OF₂⁺ + 3 H₂O", "free_energy_at_25_C_kJ_per_mol": {"ωB97M-V": -108.5, "PBE0-D3(BJ)": -107.6, "r²SCAN-D4": -113.2, "LC-ωPBE-D3(BJ)": -106.4, "CCSD(T)": -110.6, "ωB97M-V in C-PCM": -113.5}, "energy_without_thermal_terms_by_ωB97M-V_kJ_per_mol": -181.3, "centre": "Si2", "centre's_charge": 2.02, "centre's_neighbours": [{"atoms": "Si2–N6", "group": "NH₃(Si), which leaves", "length_ang": 4.018, "bond_order": 0, "charge": -0.81, "hydrogen_bonds_accepted": 0}, {"atoms": "Si2–F1", "group": "F", "length_ang": 1.604, "bond_order": 0.63, "charge": -0.58, "hydrogen_bonds_accepted": 0}, {"atoms": "Si2–F3", "group": "F", "length_ang": 1.603, "bond_order": 0.63, "charge": -0.58, "hydrogen_bonds_accepted": 0}, {"atoms": "Si2–N4", "group": "NH(Si)", "length_ang": 1.696, "bond_order": 0.77, "charge": -1.21, "hydrogen_bonds_accepted": 0}, {"atoms": "Si2–O9", "group": "OH", "length_ang": 1.598, "bond_order": 0.83, "charge": -0.93, "hydrogen_bonds_accepted": 0}]}], "barrier": {"at_25_C_kJ_per_mol": {"ωB97M-V": 40.3, "PBE0-D3(BJ)": 40.3, "r²SCAN-D4": 41.0, "LC-ωPBE-D3(BJ)": 43.5, "CCSD(T)": 39.0, "ωB97M-V in C-PCM": 39.9}, "range_over_the_methods_kJ_per_mol": 4.5, "that_range_as_percent_of_ωB97M-V's_barrier": 11, "by_ωB97M-V_it_runs": "from the separate reactants to held point 1", "its_parts_by_ωB97M-V_kJ_per_mol": {"energy_in_a_vacuum": -45.7, "the_continuum": 27.7, "zero_point_energy": 7.8, "thermal_enthalpy": 0.7, "minus_T_times_entropy": 49.8}, "the_same_rise_by_the_structures'_B3LYP-D4_kJ_per_mol": 38.1}, "rates": [{"celsius": 25, "barrier_by_ωB97M-V_kJ_per_mol": 40.3, "log10_of_the_rate_per_second_with_1_mol_per_L_of_etchant": {"ωB97M-V": 5.7, "PBE0-D3(BJ)": 5.7, "r²SCAN-D4": 5.6, "LC-ωPBE-D3(BJ)": 5.2, "CCSD(T)": 6.0, "ωB97M-V in C-PCM": 5.8}, "log10_of_the_dilute_rate_constant_from_the_separate_reactants_by_ωB97M-V_L_per_mol_s": 5.7}, {"celsius": 80, "barrier_by_ωB97M-V_kJ_per_mol": 49.5, "log10_of_the_rate_per_second_with_1_mol_per_L_of_etchant": {"ωB97M-V": 5.5, "PBE0-D3(BJ)": 5.5, "r²SCAN-D4": 5.4, "LC-ωPBE-D3(BJ)": 5.1, "CCSD(T)": 5.6, "ωB97M-V in C-PCM": 5.5}}, {"celsius": 160, "barrier_by_ωB97M-V_kJ_per_mol": 62.7, "log10_of_the_rate_per_second_with_1_mol_per_L_of_etchant": {"ωB97M-V": 5.4, "PBE0-D3(BJ)": 5.4, "r²SCAN-D4": 5.3, "LC-ωPBE-D3(BJ)": 5.0, "CCSD(T)": 5.3, "ωB97M-V in C-PCM": 5.1}}], "another_path": {"mechanism": "associative: the centre takes a new group, and the bond breaks afterwards", "points": ["the reactants' complex", {"point": "saddle 1", "what": "Between the two ends of its descents, Si2–O7 forms and H16 moves from O7 to O8.", "unstable_mode_per_cm": "24i", "that_mode_mostly_changes": ["Si2–O7"], "free_energy_at_25_C_kJ_per_mol": {"ωB97M-V": 40.4, "PBE0-D3(BJ)": 42.1, "r²SCAN-D4": 40.1, "LC-ωPBE-D3(BJ)": 45.8, "CCSD(T)": 41.4, "ωB97M-V in C-PCM": 33.4}, "energy_without_thermal_terms_by_ωB97M-V_kJ_per_mol": -25.5, "centre": "Si2", "centre's_charge": 1.98, "centre's_neighbours": [{"atoms": "Si2–N6", "group": "NH₂(Si), which leaves", "length_ang": 1.795, "bond_order": 0.62, "charge": -0.99, "hydrogen_bonds_accepted": 0}, {"atoms": "Si2–F1", "group": "F", "length_ang": 1.589, "bond_order": 0.67, "charge": -0.55, "hydrogen_bonds_accepted": 0, "angle_from_the_leaving_atom": 117}, {"atoms": "Si2–F3", "group": "F", "length_ang": 1.588, "bond_order": 0.67, "charge": -0.55, "hydrogen_bonds_accepted": 0, "angle_from_the_leaving_atom": 116}, {"atoms": "Si2–N4", "group": "NH(Si)", "length_ang": 1.695, "bond_order": 0.83, "charge": -1.19, "hydrogen_bonds_accepted": 0, "angle_from_the_leaving_atom": 87}, {"atoms": "Si2–O7", "group": "OH₂", "length_ang": 2.679, "bond_order": 0.1, "charge": -0.75, "hydrogen_bonds_accepted": 1, "angle_from_the_leaving_atom": 76}]}, {"point": "intermediate 1", "what": "an adduct", "molecules": "Si₂H₆N₂OF₂ + H₃O⁺ + 2 H₂O", "free_energy_at_25_C_kJ_per_mol": {"ωB97M-V": -49.4, "PBE0-D3(BJ)": -50.3, "r²SCAN-D4": -53.8, "LC-ωPBE-D3(BJ)": -51.2, "CCSD(T)": -45.4, "ωB97M-V in C-PCM": -40.3}, "energy_without_thermal_terms_by_ωB97M-V_kJ_per_mol": -122.8, "note": "It's the same molecule as intermediate 2, but for its conformer and any protons away from the centre, with a like group named as the one that leaves. So no saddle need be crossed between them.", "centre": "Si2", "centre's_charge": 1.93, "centre's_neighbours": [{"atoms": "Si2–N6", "group": "NH₂(Si), which leaves", "length_ang": 2.069, "bond_order": 0.37, "charge": -0.97, "hydrogen_bonds_accepted": 0}, {"atoms": "Si2–F1", "group": "F", "length_ang": 1.631, "bond_order": 0.6, "charge": -0.59, "hydrogen_bonds_accepted": 0, "angle_from_the_leaving_atom": 88}, {"atoms": "Si2–F3", "group": "F", "length_ang": 1.667, "bond_order": 0.55, "charge": -0.63, "hydrogen_bonds_accepted": 0, "angle_from_the_leaving_atom": 176}, {"atoms": "Si2–N4", "group": "NH(Si)", "length_ang": 1.723, "bond_order": 0.78, "charge": -1.2, "hydrogen_bonds_accepted": 0, "angle_from_the_leaving_atom": 79}, {"atoms": "Si2–O8", "group": "OH", "length_ang": 1.677, "bond_order": 0.67, "charge": -0.86, "hydrogen_bonds_accepted": 1, "angle_from_the_leaving_atom": 88}]}, {"point": "saddle 2", "what": "Between the two ends of its descents, Si2–N6 breaks.", "unstable_mode_per_cm": "136i", "that_mode_mostly_changes": ["Si2–N6"], "free_energy_at_25_C_kJ_per_mol": {"ωB97M-V": -44.8, "PBE0-D3(BJ)": -44.2, "r²SCAN-D4": -51.1, "LC-ωPBE-D3(BJ)": -41.5, "CCSD(T)": -40.9, "ωB97M-V in C-PCM": -38.7}, "energy_without_thermal_terms_by_ωB97M-V_kJ_per_mol": -117.5, "centre": "Si2", "centre's_charge": 1.96, "centre's_neighbours": [{"atoms": "Si2–N6", "group": "NH₂(Si), which leaves", "length_ang": 2.428, "bond_order": 0.2, "charge": -1.0, "hydrogen_bonds_accepted": 0}, {"atoms": "Si2–F1", "group": "F", "length_ang": 1.636, "bond_order": 0.58, "charge": -0.59, "hydrogen_bonds_accepted": 1, "angle_from_the_leaving_atom": 174}, {"atoms": "Si2–F3", "group": "F", "length_ang": 1.61, "bond_order": 0.63, "charge": -0.58, "hydrogen_bonds_accepted": 0, "angle_from_the_leaving_atom": 83}, {"atoms": "Si2–N4", "group": "NH(Si)", "length_ang": 1.709, "bond_order": 0.8, "charge": -1.21, "hydrogen_bonds_accepted": 1, "angle_from_the_leaving_atom": 73}, {"atoms": "Si2–O10", "group": "OH", "length_ang": 1.648, "bond_order": 0.72, "charge": -0.86, "hydrogen_bonds_accepted": 1, "angle_from_the_leaving_atom": 87}]}, "the products' complex"], "barrier_at_25_C_kJ_per_mol": {"ωB97M-V": 40.4, "PBE0-D3(BJ)": 42.1, "r²SCAN-D4": 40.1, "LC-ωPBE-D3(BJ)": 45.8, "CCSD(T)": 41.4, "ωB97M-V in C-PCM": 39.9}}, "other_minima": [{"point": "intermediate 2", "what": "an adduct", "molecules": "Si₂H₆N₂OF₂ + H₃O⁺ + 2 H₂O", "free_energy_at_25_C_kJ_per_mol": {"ωB97M-V": -48.6, "PBE0-D3(BJ)": -48.7, "r²SCAN-D4": -53.9, "LC-ωPBE-D3(BJ)": -48.3, "CCSD(T)": -45.2, "ωB97M-V in C-PCM": -41.6}, "energy_without_thermal_terms_by_ωB97M-V_kJ_per_mol": -123.5, "note": "It's the same molecule as intermediate 1, but for its conformer and any protons away from the centre, with a like group named as the one that leaves. So no saddle need be crossed between them.", "centre": "Si2", "centre's_charge": 1.92, "centre's_neighbours": [{"atoms": "Si2–N6", "group": "NH(Si), which leaves", "length_ang": 1.721, "bond_order": 0.79, "charge": -1.19, "hydrogen_bonds_accepted": 0}, {"atoms": "Si2–F1", "group": "F", "length_ang": 1.642, "bond_order": 0.58, "charge": -0.58, "hydrogen_bonds_accepted": 1, "angle_from_the_leaving_atom": 121}, {"atoms": "Si2–F3", "group": "F", "length_ang": 1.665, "bond_order": 0.55, "charge": -0.62, "hydrogen_bonds_accepted": 0, "angle_from_the_leaving_atom": 97}, {"atoms": "Si2–N4", "group": "NH₂(Si)", "length_ang": 2.063, "bond_order": 0.38, "charge": -0.96, "hydrogen_bonds_accepted": 0, "angle_from_the_leaving_atom": 79}, {"atoms": "Si2–O9", "group": "OH", "length_ang": 1.675, "bond_order": 0.67, "charge": -0.86, "hydrogen_bonds_accepted": 1, "angle_from_the_leaving_atom": 125}]}], "net_reaction": {"about": "That bond's reaction with the neutral reagent, between separate molecules in the continuum with no explicit water, each at 1 mol/L but for water, which is pure. Against eight measured equilibria, ωB97M-V's net reactions are 28 kJ/mol (109%) too favourable for the four in which HF replaces a borate's OH, and 6 (47%) off on average for the rest.", "smiles": "F[Si]1(F)N[SiH2]N1 + O >> N[SiH2]N[Si](O)(F)F", "free_energy_at_25_C_kJ_per_mol": {"ωB97M-V": -97.2, "PBE0-D3(BJ)": -97.6, "r²SCAN-D4": -105.7, "LC-ωPBE-D3(BJ)": -94.6, "CCSD(T)": -97.1, "ωB97M-V in C-PCM": -100.3}, "energy_without_thermal_terms_by_ωB97M-V_kJ_per_mol": -133.8}, "other_saddles_or_held_points": {"about": "These are the structures' own B3LYP-D4 energies, with no thermal terms, above the reactants' complex. None is on the paths above.", "list": [{"between": ["intermediate 1", "an adduct"], "is_a_saddle": true, "energy_kJ_per_mol": -76.0, "changing_bonds_ang": ["O–H 1.26", "O–H 1.15"]}, {"between": ["the products' complex", "an adduct"], "is_a_saddle": true, "energy_kJ_per_mol": -73.3, "changing_bonds_ang": ["Si–N 2.37"]}, {"between": ["intermediate 1", "an adduct"], "is_a_saddle": true, "energy_kJ_per_mol": -67.1, "changing_bonds_ang": ["N–H 1.30", "O–H 1.22", "O–H 1.02", "O–H 1.56"]}, {"between": ["the reactants' complex", "intermediate 2"], "is_a_saddle": false, "energy_kJ_per_mol": 13.5, "changing_bonds_ang": ["Si–O 3.37"]}]}, "starts_in_the_search": 8314, "doubts": ["Some of these results are doubtful; see the notes after them."], "series": ["SiF₂ in a ring of NH and SiH₂, in which what changes is the ring's size", "SiF₂–NH in the ring SiF₂NH(SiH₂NH) with each etchant"], "structures_ang": {"the separate cluster": ["F 0.616 1.987 1.460", "Si 0.339 1.139 0.123", "F 0.647 2.247 -0.998", "N 1.138 -0.347 -0.027", "Si -0.368 -1.236 -0.133", "N -1.144 0.328 0.023", "H 2.111 -0.633 -0.057", "H -0.621 -2.175 0.982", "H -0.601 -1.925 -1.422", "H -2.117 0.614 0.051"], "the reactants' complex": ["F -1.964 1.437 1.697", "Si -2.107 -0.137 1.455", "F -3.432 -0.488 2.278", "N -0.717 -1.071 1.781", "Si -0.774 -1.824 0.183", "N -2.047 -0.649 -0.172", "O 1.605 0.734 1.676", "O -0.743 1.517 -1.666", "O 2.861 -0.480 -2.031", "O 1.659 1.443 -0.785", "H -0.393 -1.474 2.658", "H 0.454 -1.642 -0.615", "H -1.209 -3.235 0.175", "H -2.793 -0.718 -0.862", "H 1.632 1.181 0.210", "H 0.823 0.146 1.786", "H 1.455 1.479 2.280", "H -1.240 0.817 -1.183", "H -1.200 2.347 -1.456", "H 2.304 -1.276 -2.015", "H 3.007 -0.295 -2.973", "H 2.126 0.691 -1.292", "H 0.691 1.497 -1.127"], "held point 1": ["F 0.073 -0.994 2.721", "Si 1.096 -0.858 1.517", "F 1.085 -2.263 0.784", "N 2.584 -0.153 1.851", "Si 2.359 1.265 0.870", "N 0.735 0.506 0.422", "O -1.823 -1.510 -2.418", "O -1.775 1.635 0.951", "O 0.613 -0.257 -2.182", "O -2.066 -1.188 0.402", "H 3.362 -0.436 2.444", "H 2.155 2.534 1.585", "H 3.213 1.380 -0.322", "H 0.654 0.235 -0.612", "H -1.798 -2.427 -2.737", "H -2.508 -1.077 -2.954", "H -0.139 1.051 0.642", "H -2.111 2.333 0.366", "H -1.965 1.944 1.851", "H -0.259 -0.689 -2.352", "H 0.663 0.481 -2.808", "H -2.128 -0.225 0.552", "H -2.018 -1.288 -0.571"], "the products' complex": ["F -2.819 1.761 1.020", "Si -2.168 1.447 -0.413", "F -3.177 2.165 -1.431", "N -2.152 -0.234 -0.637", "Si -0.964 -1.239 -1.354", "N 0.267 -1.732 -0.079", "O 2.727 -0.355 -0.584", "O 1.321 1.507 0.850", "O -0.745 2.143 -0.623", "O -0.185 -0.308 2.303", "H -2.970 -0.731 -0.272", "H -0.177 -0.508 -2.358", "H -1.555 -2.501 -1.822", "H 0.345 -2.751 0.035", "H 1.221 -1.371 -0.304", "H 3.558 -0.697 -0.215", "H 2.933 -0.125 -1.504", "H 1.858 2.247 1.171", "H 1.930 0.915 0.344", "H 0.036 -1.327 0.866", "H 0.061 1.925 -0.059", "H 0.393 0.417 1.972", "H 0.261 -0.650 3.093"], "saddle 1": ["F -2.162 -0.819 1.577", "Si -1.149 0.370 1.289", "F 0.076 0.235 2.291", "N -1.897 1.890 1.332", "Si -1.628 2.318 -0.322", "N -0.736 0.709 -0.424", "O 0.063 -1.870 0.458", "O 2.786 -1.421 0.327", "O 1.950 0.919 -0.881", "O -1.315 -1.617 -1.914", "H -2.382 2.385 2.077", "H -2.799 2.317 -1.214", "H -0.701 3.433 -0.580", "H -1.064 -0.008 -1.118", "H 0.314 0.802 -0.602", "H 1.045 -1.786 0.429", "H -0.115 -2.593 1.078", "H 3.240 -1.358 1.183", "H 3.327 -2.028 -0.203", "H 2.342 1.690 -0.443", "H 2.351 0.135 -0.437", "H -0.785 -1.729 -2.718", "H -0.760 -1.975 -1.184"], "intermediate 1": ["F -1.254 3.240 -0.464", "Si -0.444 2.104 0.379", "F 0.132 3.196 1.499", "N -1.269 1.078 1.490", "Si -1.973 -0.139 0.512", "N -1.252 0.693 -0.902", "O 0.390 -1.664 -2.238", "O 1.062 1.752 -0.269", "O 1.431 -1.725 1.859", "O 1.941 -0.690 -0.430", "H -1.300 1.222 2.496", "H -3.449 -0.166 0.445", "H -1.431 -1.505 0.661", "H -1.915 1.103 -1.567", "H -0.087 -2.468 -1.977", "H -0.593 0.133 -1.458", "H 0.828 -1.885 -3.076", "H 1.632 0.275 -0.376", "H 1.786 2.294 0.086", "H 2.086 -2.387 2.136", "H 0.580 -2.193 1.863", "H 1.363 -1.138 -1.144", "H 1.737 -1.130 0.475"], "saddle 2": ["F 2.086 -0.034 -0.380", "Si 1.045 -0.406 0.827", "F 2.116 -0.898 1.923", "N 0.062 -1.577 0.063", "Si -1.029 -2.277 1.215", "N -0.563 -1.157 2.483", "O -0.425 2.288 -1.111", "O 1.712 1.963 -2.465", "O -1.840 0.236 -1.681", "O 0.505 1.124 1.114", "H 0.357 -1.994 -0.821", "H -0.713 -3.679 1.558", "H -2.451 -2.130 0.841", "H -0.097 -1.542 3.307", "H -1.274 -0.496 2.807", "H -1.042 1.517 -1.416", "H 2.317 2.722 -2.481", "H 0.419 2.240 -1.707", "H 2.148 1.297 -1.902", "H -1.844 -0.013 -2.620", "H -1.318 -0.459 -1.232", "H -0.065 1.272 1.884", "H -0.106 2.004 -0.206"], "intermediate 2": ["F -0.217 1.926 -1.159", "Si -1.355 0.774 -0.883", "F -2.616 1.858 -0.956", "N 0.170 -0.615 -0.938", "Si -0.704 -1.484 -2.240", "N -1.895 -0.256 -2.151", "O 0.588 0.440 2.274", "O 1.912 2.102 0.844", "O -1.525 0.446 0.751", "O 1.441 -1.916 1.671", "H 1.069 -0.204 -1.208", "H -1.108 -2.835 -1.800", "H 0.085 -1.551 -3.487", "H -2.755 -0.125 -2.677", "H 1.302 2.273 0.103", "H 1.175 1.122 1.772", "H 1.198 -2.610 2.306", "H 0.346 -1.140 -0.072", "H 2.079 2.969 1.247", "H -2.285 0.875 1.178", "H -0.290 0.441 1.765", "H 0.986 -0.486 2.109", "H 2.401 -2.003 1.552"]}, "notes_on_the_results": {"doubts": ["For saddle 1: the surface is so flat that the vibrations don't confirm it as a saddle.", "The highest point of the climb is held point 1, and no saddle, so the barrier is only a rough one."]}, "run_times": ["search by a learned potential (OrbMol-v2) plus a model of solvation, 3 runs (13 to 23 atoms): 61 to 1,862 s each on 16 vCPUs (AMD EPYC).", "convergence of saddles, with the descents to their ends, by B3LYP-D4 in C-PCM water, in PySCF, 8 runs (23 atoms): 281 to 1,289 s each on 8 vCPUs (AMD EPYC, Intel Xeon).", "relaxation of the lowest candidates by B3LYP-D4 in C-PCM water, in PySCF, 5 runs (23 atoms): 206 to 409 s each on 8 vCPUs (AMD EPYC, Intel Xeon).", "vibrations by B3LYP-D4 in C-PCM water, in PySCF, 8 runs (13 to 23 atoms): 99 to 655 s each on 16 vCPUs (AMD EPYC, Intel Xeon).", "def2-TZVPD single points in PySCF, in four functionals in SMD water, and in ωB97M-V also in C-PCM and a vacuum, 16 runs (3 to 23 atoms): 18 to 681 s each on 4 vCPUs (AMD EPYC, Intel Xeon).", "search by a learned potential (OrbMol-v2) plus a model of solvation, 2 runs (3 to 10 atoms): 10 to 167 s each on 4 vCPUs (AMD EPYC).", "relaxation of the lowest candidates by B3LYP-D4 in C-PCM water, in PySCF, 4 runs (3 to 13 atoms): 16 to 107 s each on 4 vCPUs (AMD EPYC, Intel Xeon).", "vibrations by B3LYP-D4 in C-PCM water, in PySCF, 3 runs (3 to 13 atoms): 7 to 155 s each on 4 vCPUs (AMD EPYC, Intel Xeon)."]}